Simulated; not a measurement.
{"material": "amorphous Dy₀.₈Be₀.₂O₁.₄ on 4H-SiC", "family": "amorphous insulators on GaN and silicon carbide", "design": {"channel": "4H-SiC", "host": "Dy", "guest": "Be", "share": 0.2, "nitrogen": 0}, "what": "one periodic stack of amorphous Dy₀.₈Be₀.₂O₁.₄ and 4H-SiC(0001), with two interfaces", "formula": "Be8Dy32C120H24O68Si120", "method": "Quenched from the melt with the learned potential PET-MAD, and partly relaxed in r²SCAN (our DFT code) with the channel's inner planes held. The barriers use this stack's line-up, HSE06 edges for the channel, and dielectric-dependent PBE0 edges for the vibrating glass. The channel is two mirrored halves, whose backs are capped with hydrogen and face each other across a gap.", "check_against_measurements": {"summary": "Barriers for holes were compared with 18 photoemission values from three groups, mostly of simple oxides on GaN. A change of insulator within one group's values was 0.63 eV off, against 1.03 eV for predicting no change, but among the metal oxides alone it was hardly better than predicting no change. Barriers for electrons failed the same check (1.6 eV off, no better than no change), and oxynitrides, the interface's own dipole and the other properties are unchecked.", "properties": {"barrier for holes": {"bar": "missed, with an error in a change of 0.63 eV, where 0.5 was allowed and predicting no change gives 1.03", "least_change_taken_as_resolved": "0.65 eV"}}, "failed": {"barrier for electrons": "an error in a change of 1.63 eV, against a bar of 0.50 and 1.60 for predicting no change"}}, "known_limit": "Against 12 measured cases on GaN and SiC, ten of this method's conduction edges were within about 0.8 eV, as often high as low. MgO's was about 3 eV too low, and that of an oxide of Al and Ti 1.5 eV too high. So a change in the barrier for electrons between insulators was no better than predicting none. Where our DFT code holds a lanthanide's 4f shell in the core, it uses pslibrary's PAW files with an added f projector. That projector was set by agreement with VASP, so a repeat in VASP isn't wholly independent.", "caveats": ["The learned potential treated Dy as Y. DFT has Dy with its 4f shell in the core, so the edges leave out any 4f levels.", "By our own rule, a cell is partly crystallised if its cations' strongest Bragg peak is over half a perfect crystal's. Glassy ones have 0.15 to 0.4 of it, and some lie between.", "The hybrid's gaps of these glasses can miss those of real films by about 2 eV either way. Silica's is 9.9 eV against a measured 8.9 (Afanas'ev and Stesmans, 2000), and MgO's barriers on GaN are 2.3 eV for holes and 0.1 for electrons, against a measured 1.2 and 2.8 (Supardan and colleagues, 2019)."], "quench_ps": 14.1, "partly_crystallised": false, "strongest_bragg_peak_of_the_cations": 0.322, "barriers_ev": {"electrons": 0.327, "holes": 2.28}, "r2scan_gap_at_one_k_point_ev": 2.733, "largest_force_left_ev_angstrom": 0.092, "structure_from_learned_potential": {"lattice_angstrom": [[9.228, 5.328, 0.0], [-9.228, 5.328, 0.0], [0.0, 0.0, 44.704]], "sites_fractional": [["Si", 0.9987, 0.4976, 0.61], ["Si", 0.1613, 0.8249, 0.6132], ["Si", 0.0027, 0.9991, 0.614], ["Si", 0.1703, 0.3346, 0.6142], ["Si", 0.3376, 0.6706, 0.613], ["Si", 0.3332, 0.1668, 0.6136], ["Si", 0.506, 0.5022, 0.6118], ["Si", 0.667, 0.8356, 0.6164], ["Si", 0.498, 0.0022, 0.6133], ["Si", 0.6677, 0.334, 0.6126], ["Si", 0.8327, 0.6649, 0.6129], ["Si", 0.8353, 0.1696, 0.6146], ["C", 0.1683, 0.665, 0.5983], ["C", 0.3281, 0.9969, 0.5996], ["C", 0.1671, 0.1672, 0.5995], ["C", 0.3365, 0.5014, 0.5998], ["C", 0.5033, 0.8365, 0.5995], ["C", 0.5002, 0.3319, 0.5987], ["C", 0.67, 0.6715, 0.5995], ["C", 0.8346, 0.0009, 0.6012], ["C", 0.6684, 0.168, 0.5997], ["C", 0.8322, 0.5002, 0.5978], ["C", 0.9985, 0.8313, 0.5994], ["C", 0.0025, 0.332, 0.599], ["Si", 0.1675, 0.667, 0.5563], ["Si", 0.3319, 0.9992, 0.5571], ["Si", 0.1665, 0.1668, 0.5571], ["Si", 0.3336, 0.5, 0.557], ["Si", 0.5011, 0.834, 0.5572], ["Si", 0.4998, 0.3327, 0.5566], ["Si", 0.6675, 0.6683, 0.557], ["Si", 0.8331, 0.9999, 0.5578], ["Si", 0.6672, 0.1669, 0.557], ["Si", 0.8326, 0.5001, 0.5561], ["Si", 0.9996, 0.833, 0.5568], ["Si", 0.0004, 0.3324, 0.5567], ["C", 0.1667, 0.5, 0.5427], ["C", 0.3333, 0.8333, 0.5427], ["C", 0.1667, 1.0, 0.5427], ["C", 0.3333, 0.3333, 0.5427], ["C", 0.5, 0.6667, 0.5427], ["C", 0.5, 0.1667, 0.5427], ["C", 0.6667, 0.5, 0.5427], ["C", 0.8333, 0.8333, 0.5427], ["C", 0.6667, 1.0, 0.5427], ["C", 0.8333, 0.3333, 0.5427], ["C", 0.0, 0.6667, 0.5427], ["C", 0.0, 0.1667, 0.5427], ["Si", 0.1667, 0.5, 0.5004], ["Si", 0.3333, 0.8333, 0.5004], ["Si", 0.1667, 1.0, 0.5004], ["Si", 0.3333, 0.3333, 0.5004], ["Si", 0.5, 0.6667, 0.5004], ["Si", 0.5, 0.1667, 0.5004], ["Si", 0.6667, 0.5, 0.5004], ["Si", 0.8333, 0.8333, 0.5004], ["Si", 0.6667, 1.0, 0.5004], ["Si", 0.8333, 0.3333, 0.5004], ["Si", 0.0, 0.6667, 0.5004], ["Si", 0.0, 0.1667, 0.5004], ["C", 0.1667, 0.6667, 0.4863], ["C", 0.3333, 0.0, 0.4863], ["C", 0.1667, 0.1667, 0.4863], ["C", 0.3333, 0.5, 0.4863], ["C", 0.5, 0.8333, 0.4863], ["C", 0.5, 0.3333, 0.4863], ["C", 0.6667, 0.6667, 0.4863], ["C", 0.8333, 0.0, 0.4863], ["C", 0.6667, 0.1667, 0.4863], ["C", 0.8333, 0.5, 0.4863], ["C", 0.0, 0.8333, 0.4863], ["C", 0.0, 0.3333, 0.4863], ["Si", 0.1667, 0.6667, 0.444], ["Si", 0.3333, 0.0, 0.444], ["Si", 0.1667, 0.1667, 0.444], ["Si", 0.3333, 0.5, 0.444], ["Si", 0.5, 0.8333, 0.444], ["Si", 0.5, 0.3333, 0.444], ["Si", 0.6667, 0.6667, 0.444], ["Si", 0.8333, 0.0, 0.444], ["Si", 0.6667, 0.1667, 0.444], ["Si", 0.8333, 0.5, 0.444], ["Si", 0.0, 0.8333, 0.444], ["Si", 0.0, 0.3333, 0.444], ["C", 1.0, 0.5, 0.4301], ["C", 0.1667, 0.8333, 0.4301], ["C", 0.0, 0.0, 0.4301], ["C", 0.1667, 0.3333, 0.4301], ["C", 0.3333, 0.6667, 0.4301], ["C", 0.3333, 0.1667, 0.4301], ["C", 0.5, 0.5, 0.4301], ["C", 0.6667, 0.8333, 0.4301], ["C", 0.5, 1.0, 0.4301], ["C", 0.6667, 0.3333, 0.4301], ["C", 0.8333, 0.6667, 0.4301], ["C", 0.8333, 0.1667, 0.4301], ["Si", 1.0, 0.5, 0.3877], ["Si", 0.1667, 0.8333, 0.3877], ["Si", 0.0, 0.0, 0.3877], ["Si", 0.1667, 0.3333, 0.3877], ["Si", 0.3333, 0.6667, 0.3877], ["Si", 0.3333, 0.1667, 0.3877], ["Si", 0.5, 0.5, 0.3877], ["Si", 0.6667, 0.8333, 0.3877], ["Si", 0.5, 1.0, 0.3877], ["Si", 0.6667, 0.3333, 0.3877], ["Si", 0.8333, 0.6667, 0.3877], ["Si", 0.8333, 0.1667, 0.3877], ["C", 0.1667, 0.6667, 0.3736], ["C", 0.3333, 0.0, 0.3736], ["C", 0.1667, 0.1667, 0.3736], ["C", 0.3333, 0.5, 0.3736], ["C", 0.5, 0.8333, 0.3736], ["C", 0.5, 0.3333, 0.3736], ["C", 0.6667, 0.6667, 0.3736], ["C", 0.8333, 0.0, 0.3736], ["C", 0.6667, 0.1667, 0.3736], ["C", 0.8333, 0.5, 0.3736], ["C", 0.0, 0.8333, 0.3736], ["C", 0.0, 0.3333, 0.3736], ["H", 0.1667, 0.6667, 0.3497], ["H", 0.3333, 0.0, 0.3497], ["H", 0.1667, 0.1667, 0.3497], ["H", 0.3333, 0.5, 0.3497], ["H", 0.5, 0.8333, 0.3497], ["H", 0.5, 0.3333, 0.3497], ["H", 0.6667, 0.6667, 0.3497], ["H", 0.8333, 0.0, 0.3497], ["H", 0.6667, 0.1667, 0.3497], ["H", 0.8333, 0.5, 0.3497], ["H", 0.0, 0.8333, 0.3497], ["H", 0.0, 0.3333, 0.3497], ["Si", 0.0016, 0.5034, 0.0027], ["Si", 0.161, 0.8306, 0.0028], ["Si", 0.0004, 0.0014, 0.9992], ["Si", 0.168, 0.3391, 0.0], ["Si", 0.3303, 0.6697, 0.0019], ["Si", 0.3283, 0.1644, 0.9991], ["Si", 0.498, 0.5073, 0.9975], ["Si", 0.6681, 0.836, 0.9994], ["Si", 0.4966, 0.9987, 0.9984], ["Si", 0.6617, 0.3338, 0.9975], ["Si", 0.8319, 0.6668, 0.9977], ["Si", 0.8328, 0.1695, 0.9984], ["C", 0.1653, 0.6678, 0.0168], ["C", 0.3318, 0.9999, 0.0138], ["C", 0.1661, 0.1694, 0.0138], ["C", 0.3342, 0.5041, 0.0142], ["C", 0.5006, 0.836, 0.0136], ["C", 0.4967, 0.3361, 0.0117], ["C", 0.6661, 0.6679, 0.0129], ["C", 0.8335, 0.0037, 0.0132], ["C", 0.6638, 0.1673, 0.012], ["C", 0.8297, 0.499, 0.013], ["C", 0.9955, 0.833, 0.0141], ["C", 0.9979, 0.3335, 0.0141], ["Si", 0.1665, 0.6667, 0.0577], ["Si", 0.3336, 0.0004, 0.0562], ["Si", 0.1667, 0.1671, 0.056], ["Si", 0.334, 0.5005, 0.0563], ["Si", 0.5005, 0.8342, 0.0561], ["Si", 0.4995, 0.3343, 0.0553], ["Si", 0.6665, 0.6667, 0.0556], ["Si", 0.8335, 0.0009, 0.0558], ["Si", 0.6662, 0.1668, 0.0554], ["Si", 0.832, 0.4997, 0.0558], ["Si", 0.9984, 0.833, 0.0563], ["Si", 0.9993, 0.3326, 0.0564], ["C", 0.1667, 0.5, 0.0703], ["C", 0.3333, 0.8333, 0.0703], ["C", 0.1667, 1.0, 0.0703], ["C", 0.3333, 0.3333, 0.0703], ["C", 0.5, 0.6667, 0.0703], ["C", 0.5, 0.1667, 0.0703], ["C", 0.6667, 0.5, 0.0703], ["C", 0.8333, 0.8333, 0.0703], ["C", 0.6667, 1.0, 0.0703], ["C", 0.8333, 0.3333, 0.0703], ["C", 0.0, 0.6667, 0.0703], ["C", 0.0, 0.1667, 0.0703], ["Si", 0.1667, 0.5, 0.1126], ["Si", 0.3333, 0.8333, 0.1126], ["Si", 0.1667, 1.0, 0.1126], ["Si", 0.3333, 0.3333, 0.1126], ["Si", 0.5, 0.6667, 0.1126], ["Si", 0.5, 0.1667, 0.1126], ["Si", 0.6667, 0.5, 0.1126], ["Si", 0.8333, 0.8333, 0.1126], ["Si", 0.6667, 1.0, 0.1126], ["Si", 0.8333, 0.3333, 0.1126], ["Si", 0.0, 0.6667, 0.1126], ["Si", 0.0, 0.1667, 0.1126], ["C", 0.1667, 0.6667, 0.1268], ["C", 0.3333, 0.0, 0.1268], ["C", 0.1667, 0.1667, 0.1268], ["C", 0.3333, 0.5, 0.1268], ["C", 0.5, 0.8333, 0.1268], ["C", 0.5, 0.3333, 0.1268], ["C", 0.6667, 0.6667, 0.1268], ["C", 0.8333, 0.0, 0.1268], ["C", 0.6667, 0.1667, 0.1268], ["C", 0.8333, 0.5, 0.1268], ["C", 0.0, 0.8333, 0.1268], ["C", 0.0, 0.3333, 0.1268], ["Si", 0.1667, 0.6667, 0.169], ["Si", 0.3333, 0.0, 0.169], ["Si", 0.1667, 0.1667, 0.169], ["Si", 0.3333, 0.5, 0.169], ["Si", 0.5, 0.8333, 0.169], ["Si", 0.5, 0.3333, 0.169], ["Si", 0.6667, 0.6667, 0.169], ["Si", 0.8333, 0.0, 0.169], ["Si", 0.6667, 0.1667, 0.169], ["Si", 0.8333, 0.5, 0.169], ["Si", 0.0, 0.8333, 0.169], ["Si", 0.0, 0.3333, 0.169], ["C", 1.0, 0.5, 0.1829], ["C", 0.1667, 0.8333, 0.1829], ["C", 0.0, 0.0, 0.1829], ["C", 0.1667, 0.3333, 0.1829], ["C", 0.3333, 0.6667, 0.1829], ["C", 0.3333, 0.1667, 0.1829], ["C", 0.5, 0.5, 0.1829], ["C", 0.6667, 0.8333, 0.1829], ["C", 0.5, 1.0, 0.1829], ["C", 0.6667, 0.3333, 0.1829], ["C", 0.8333, 0.6667, 0.1829], ["C", 0.8333, 0.1667, 0.1829], ["Si", 1.0, 0.5, 0.2253], ["Si", 0.1667, 0.8333, 0.2253], ["Si", 0.0, 0.0, 0.2253], ["Si", 0.1667, 0.3333, 0.2253], ["Si", 0.3333, 0.6667, 0.2253], ["Si", 0.3333, 0.1667, 0.2253], ["Si", 0.5, 0.5, 0.2253], ["Si", 0.6667, 0.8333, 0.2253], ["Si", 0.5, 1.0, 0.2253], ["Si", 0.6667, 0.3333, 0.2253], ["Si", 0.8333, 0.6667, 0.2253], ["Si", 0.8333, 0.1667, 0.2253], ["C", 0.1667, 0.6667, 0.2394], ["C", 0.3333, 0.0, 0.2394], ["C", 0.1667, 0.1667, 0.2394], ["C", 0.3333, 0.5, 0.2394], ["C", 0.5, 0.8333, 0.2394], ["C", 0.5, 0.3333, 0.2394], ["C", 0.6667, 0.6667, 0.2394], ["C", 0.8333, 0.0, 0.2394], ["C", 0.6667, 0.1667, 0.2394], ["C", 0.8333, 0.5, 0.2394], ["C", 0.0, 0.8333, 0.2394], ["C", 0.0, 0.3333, 0.2394], ["H", 0.1667, 0.6667, 0.2633], ["H", 0.3333, 0.0, 0.2633], ["H", 0.1667, 0.1667, 0.2633], ["H", 0.3333, 0.5, 0.2633], ["H", 0.5, 0.8333, 0.2633], ["H", 0.5, 0.3333, 0.2633], ["H", 0.6667, 0.6667, 0.2633], ["H", 0.8333, 0.0, 0.2633], ["H", 0.6667, 0.1667, 0.2633], ["H", 0.8333, 0.5, 0.2633], ["H", 0.0, 0.8333, 0.2633], ["H", 0.0, 0.3333, 0.2633], ["O", 0.4075, 0.1352, 0.9043], ["Dy", 0.9906, 0.1436, 0.6819], ["O", 0.7518, 0.8308, 0.8613], ["Dy", 0.1574, 0.3535, 0.8681], ["O", 0.6631, 0.9913, 0.7601], ["O", 0.6251, 0.5092, 0.9016], ["O", 0.4157, 0.3607, 0.765], ["Dy", 0.3122, 0.1277, 0.7544], ["O", 0.3239, 0.4913, 0.7068], ["Dy", 0.2996, 0.9577, 0.9341], ["O", 0.6763, 0.353, 0.6495], ["O", 0.1027, 0.1437, 0.7681], ["O", 0.8869, 0.5123, 0.7543], ["O", 0.0302, 0.4442, 0.8437], ["Dy", 0.1659, 0.5285, 0.68], ["O", 0.4618, 0.9066, 0.8216], ["O", 0.6626, 0.8339, 0.6535], ["O", 0.1529, 0.8084, 0.9665], ["Dy", 0.5245, 0.7912, 0.8582], ["Dy", 0.6659, 0.4689, 0.7497], ["O", 0.1717, 0.3531, 0.964], ["O", 0.3905, 0.1222, 0.8076], ["O", 0.8422, 0.4673, 0.8883], ["Be", 0.5316, 0.111, 0.7227], ["O", 0.0021, 0.838, 0.7098], ["O", 0.2963, 0.6005, 0.8677], ["Be", 0.8536, 0.9832, 0.8749], ["O", 0.178, 0.3401, 0.6515], ["Dy", 0.5948, 0.7639, 0.7688], ["Dy", 0.8598, 0.3989, 0.9347], ["O", 0.1304, 0.7931, 0.65], ["O", 0.622, 0.0429, 0.8802], ["O", 0.9796, 0.5747, 0.6946], ["O", 0.0061, 0.0055, 0.9633], ["O", 0.8414, 0.9047, 0.7952], ["O", 0.3613, 0.6025, 0.7606], ["Dy", 0.4566, 0.3307, 0.9297], ["Dy", 0.1877, 0.3555, 0.7453], ["Be", 0.6705, 0.4914, 0.662], ["O", 0.156, 0.6654, 0.7908], ["O", 0.6571, 0.3327, 0.9601], ["Dy", 0.7235, 0.722, 0.927], ["O", 0.0711, 0.3793, 0.7831], ["Be", 0.7201, 0.0241, 0.7276], ["O", 0.4899, 0.9913, 0.9607], ["O", 0.6045, 0.3211, 0.8554], ["O", 0.9469, 0.1302, 0.8563], ["O", 0.6957, 0.4981, 0.8001], ["Dy", 0.9263, 0.4851, 0.8008], ["Dy", 0.0841, 0.6967, 0.737], ["O", 0.8357, 0.1783, 0.9605], ["Dy", 0.3839, 0.3573, 0.6822], ["Dy", 0.4802, 0.8648, 0.6821], ["O", 0.0141, 0.9964, 0.6507], ["Dy", 0.8177, 0.262, 0.8635], ["O", 0.739, 0.7038, 0.746], ["O", 0.6373, 0.4808, 0.6974], ["O", 0.2008, 0.1751, 0.7086], ["O", 0.2476, 0.3407, 0.8258], ["Dy", 0.2708, 0.5548, 0.8066], ["O", 0.3233, 0.1484, 0.9623], ["O", 0.8468, 0.1867, 0.6515], ["Be", 0.6857, 0.4387, 0.8803], ["O", 0.4884, 0.0084, 0.6489], ["Dy", 0.8163, 0.3318, 0.6855], ["O", 0.6717, 0.8402, 0.9628], ["Dy", 0.5909, 0.096, 0.7912], ["O", 0.3085, 0.6744, 0.9658], ["O", 0.5288, 0.6493, 0.8168], ["O", 0.5354, 0.7593, 0.9094], ["Dy", 0.6572, 0.9857, 0.9289], ["O", 0.5609, 0.2087, 0.7506], ["Be", 0.382, 0.6434, 0.7251], ["O", 0.2796, 0.71, 0.7123], ["O", 0.4927, 0.5198, 0.96], ["O", 0.8288, 0.6441, 0.651], ["O", 0.2418, 0.8753, 0.8629], ["O", 0.8272, 0.6612, 0.9612], ["Dy", 0.1933, 0.9811, 0.6813], ["O", 0.9776, 0.6951, 0.8313], ["Dy", 0.0368, 0.178, 0.9339], ["Dy", 0.4655, 0.3648, 0.8142], ["O", 0.0224, 0.5234, 0.966], ["O", 0.5507, 0.7598, 0.7164], ["O", 0.7936, 0.227, 0.8132], ["O", 0.3724, 0.0272, 0.7129], ["O", 0.3409, 0.6792, 0.6496], ["Dy", 0.0934, 0.6432, 0.8724], ["O", 0.1422, 0.9, 0.7666], ["O", 0.0101, 0.3278, 0.7069], ["O", 0.9889, 0.4999, 0.6464], ["O", 0.5339, 0.5049, 0.6481], ["O", 0.6565, 0.1001, 0.7069], ["Dy", 0.7841, 0.7197, 0.8238], ["O", 0.2659, 0.3439, 0.9088], ["O", 0.85, 0.9787, 0.9099], ["O", 0.1802, 0.6841, 0.9189], ["Be", 0.982, 0.6398, 0.663], ["Dy", 0.9796, 0.1674, 0.8059], ["Dy", 0.7421, 0.7499, 0.6951], ["O", 0.3308, 0.172, 0.6502], ["Dy", 0.9536, 0.925, 0.7515], ["O", 0.9639, 0.3071, 0.9048], ["Dy", 0.3337, 0.5768, 0.9254], ["Dy", 0.4491, 0.0797, 0.8609], ["O", 0.8371, 0.9874, 0.7153], ["Dy", 0.2047, 0.8619, 0.8123], ["Be", 0.1583, 0.6698, 0.9538]]}, "structure_after_r2scan": {"lattice_angstrom": [[9.228, 5.328, 0.0], [-9.228, 5.328, 0.0], [0.0, 0.0, 44.704]], "sites_fractional": [["Si", 0.9988, 0.4961, 0.6102], ["Si", 0.1611, 0.8231, 0.6131], ["Si", 0.0034, 0.9975, 0.6142], ["Si", 0.1708, 0.3334, 0.6142], ["Si", 0.338, 0.669, 0.613], ["Si", 0.3333, 0.1656, 0.6135], ["Si", 0.5063, 0.5007, 0.612], ["Si", 0.6676, 0.8338, 0.6163], ["Si", 0.4971, 0.0004, 0.6138], ["Si", 0.6679, 0.3324, 0.6126], ["Si", 0.833, 0.6634, 0.613], ["Si", 0.8359, 0.1682, 0.6147], ["C", 0.1683, 0.6635, 0.5984], ["C", 0.3284, 0.9958, 0.5998], ["C", 0.1673, 0.1661, 0.5996], ["C", 0.337, 0.5002, 0.5999], ["C", 0.5035, 0.8355, 0.5997], ["C", 0.5006, 0.3309, 0.5987], ["C", 0.67, 0.6697, 0.5996], ["C", 0.8352, 0.9997, 0.6014], ["C", 0.668, 0.1659, 0.6], ["C", 0.8328, 0.4989, 0.5978], ["C", 0.9986, 0.83, 0.5994], ["C", 0.0027, 0.3309, 0.5991], ["Si", 0.1674, 0.6666, 0.5564], ["Si", 0.3318, 0.9988, 0.5572], ["Si", 0.1665, 0.1666, 0.5571], ["Si", 0.3338, 0.4998, 0.5571], ["Si", 0.5012, 0.8339, 0.5573], ["Si", 0.4998, 0.3324, 0.5567], ["Si", 0.6676, 0.668, 0.557], ["Si", 0.8333, 0.9998, 0.5578], ["Si", 0.6671, 0.1664, 0.5572], ["Si", 0.8327, 0.4999, 0.5562], ["Si", 0.9995, 0.8327, 0.5569], ["Si", 0.0005, 0.3322, 0.5568], ["C", 0.1667, 0.5, 0.5427], ["C", 0.3333, 0.8333, 0.5427], ["C", 0.1667, 1.0, 0.5427], ["C", 0.3333, 0.3333, 0.5427], ["C", 0.5, 0.6667, 0.5427], ["C", 0.5, 0.1667, 0.5427], ["C", 0.6667, 0.5, 0.5427], ["C", 0.8333, 0.8333, 0.5427], ["C", 0.6667, 1.0, 0.5427], ["C", 0.8333, 0.3333, 0.5427], ["C", 0.0, 0.6667, 0.5427], ["C", 0.0, 0.1667, 0.5427], ["Si", 0.1667, 0.5, 0.5004], ["Si", 0.3333, 0.8333, 0.5004], ["Si", 0.1667, 1.0, 0.5004], ["Si", 0.3333, 0.3333, 0.5004], ["Si", 0.5, 0.6667, 0.5004], ["Si", 0.5, 0.1667, 0.5004], ["Si", 0.6667, 0.5, 0.5004], ["Si", 0.8333, 0.8333, 0.5004], ["Si", 0.6667, 1.0, 0.5004], ["Si", 0.8333, 0.3333, 0.5004], ["Si", 0.0, 0.6667, 0.5004], ["Si", 0.0, 0.1667, 0.5004], ["C", 0.1667, 0.6667, 0.4863], ["C", 0.3333, 0.0, 0.4863], ["C", 0.1667, 0.1667, 0.4863], ["C", 0.3333, 0.5, 0.4863], ["C", 0.5, 0.8333, 0.4863], ["C", 0.5, 0.3333, 0.4863], ["C", 0.6667, 0.6667, 0.4863], ["C", 0.8333, 0.0, 0.4863], ["C", 0.6667, 0.1667, 0.4863], ["C", 0.8333, 0.5, 0.4863], ["C", 0.0, 0.8333, 0.4863], ["C", 0.0, 0.3333, 0.4863], ["Si", 0.1667, 0.6667, 0.444], ["Si", 0.3333, 0.0, 0.444], ["Si", 0.1667, 0.1667, 0.444], ["Si", 0.3333, 0.5, 0.444], ["Si", 0.5, 0.8333, 0.444], ["Si", 0.5, 0.3333, 0.444], ["Si", 0.6667, 0.6667, 0.444], ["Si", 0.8333, 0.0, 0.444], ["Si", 0.6667, 0.1667, 0.444], ["Si", 0.8333, 0.5, 0.444], ["Si", 0.0, 0.8333, 0.444], ["Si", 0.0, 0.3333, 0.444], ["C", 1.0, 0.5, 0.4301], ["C", 0.1667, 0.8333, 0.4301], ["C", 0.0, 0.0, 0.4301], ["C", 0.1667, 0.3333, 0.4301], ["C", 0.3333, 0.6667, 0.4301], ["C", 0.3333, 0.1667, 0.4301], ["C", 0.5, 0.5, 0.4301], ["C", 0.6667, 0.8333, 0.4301], ["C", 0.5, 1.0, 0.4301], ["C", 0.6667, 0.3333, 0.4301], ["C", 0.8333, 0.6667, 0.4301], ["C", 0.8333, 0.1667, 0.4301], ["Si", 1.0, 0.5, 0.3877], ["Si", 0.1667, 0.8333, 0.3877], ["Si", 0.0, 0.0, 0.3877], ["Si", 0.1667, 0.3333, 0.3877], ["Si", 0.3333, 0.6667, 0.3877], ["Si", 0.3333, 0.1667, 0.3877], ["Si", 0.5, 0.5, 0.3877], ["Si", 0.6667, 0.8333, 0.3877], ["Si", 0.5, 1.0, 0.3877], ["Si", 0.6667, 0.3333, 0.3877], ["Si", 0.8333, 0.6667, 0.3877], ["Si", 0.8333, 0.1667, 0.3877], ["C", 0.1667, 0.6667, 0.3736], ["C", 0.3333, 0.0, 0.3736], ["C", 0.1667, 0.1667, 0.3736], ["C", 0.3333, 0.5, 0.3736], ["C", 0.5, 0.8333, 0.3736], ["C", 0.5, 0.3333, 0.3736], ["C", 0.6667, 0.6667, 0.3736], ["C", 0.8333, 0.0, 0.3736], ["C", 0.6667, 0.1667, 0.3736], ["C", 0.8333, 0.5, 0.3736], ["C", 0.0, 0.8333, 0.3736], ["C", 0.0, 0.3333, 0.3736], ["H", 0.1667, 0.6667, 0.3497], ["H", 0.3333, 0.0, 0.3497], ["H", 0.1667, 0.1667, 0.3497], ["H", 0.3333, 0.5, 0.3497], ["H", 0.5, 0.8333, 0.3497], ["H", 0.5, 0.3333, 0.3497], ["H", 0.6667, 0.6667, 0.3497], ["H", 0.8333, 0.0, 0.3497], ["H", 0.6667, 0.1667, 0.3497], ["H", 0.8333, 0.5, 0.3497], ["H", 0.0, 0.8333, 0.3497], ["H", 0.0, 0.3333, 0.3497], ["Si", 0.0014, 0.5026, 0.0027], ["Si", 0.1606, 0.8294, 0.0025], ["Si", 1.0, 0.0001, 0.9993], ["Si", 0.1679, 0.3383, 0.0001], ["Si", 0.3301, 0.6687, 0.002], ["Si", 0.3282, 0.1629, 0.9991], ["Si", 0.498, 0.5065, 0.9975], ["Si", 0.6677, 0.8347, 0.9996], ["Si", 0.4977, 0.9979, 0.9987], ["Si", 0.6626, 0.333, 0.9975], ["Si", 0.832, 0.6662, 0.998], ["Si", 0.8331, 0.1682, 0.9985], ["C", 0.1652, 0.6672, 0.0167], ["C", 0.332, 0.9988, 0.0136], ["C", 0.1663, 0.1685, 0.0136], ["C", 0.334, 0.5032, 0.0141], ["C", 0.5005, 0.8348, 0.0137], ["C", 0.497, 0.3351, 0.0114], ["C", 0.666, 0.6671, 0.013], ["C", 0.8332, 0.0025, 0.0132], ["C", 0.6646, 0.1669, 0.012], ["C", 0.83, 0.4985, 0.0131], ["C", 0.996, 0.8325, 0.0141], ["C", 0.9981, 0.3329, 0.014], ["Si", 0.1663, 0.6666, 0.0576], ["Si", 0.3334, 0.9999, 0.0561], ["Si", 0.1667, 0.1669, 0.0559], ["Si", 0.334, 0.5004, 0.0563], ["Si", 0.5004, 0.8339, 0.0561], ["Si", 0.4995, 0.334, 0.0552], ["Si", 0.6665, 0.6665, 0.0556], ["Si", 0.8334, 0.0007, 0.0558], ["Si", 0.6664, 0.1666, 0.0554], ["Si", 0.832, 0.4995, 0.0558], ["Si", 0.9985, 0.8329, 0.0562], ["Si", 0.9992, 0.3324, 0.0563], ["C", 0.1667, 0.5, 0.0703], ["C", 0.3333, 0.8333, 0.0703], ["C", 0.1667, 1.0, 0.0703], ["C", 0.3333, 0.3333, 0.0703], ["C", 0.5, 0.6667, 0.0703], ["C", 0.5, 0.1667, 0.0703], ["C", 0.6667, 0.5, 0.0703], ["C", 0.8333, 0.8333, 0.0703], ["C", 0.6667, 1.0, 0.0703], ["C", 0.8333, 0.3333, 0.0703], ["C", 0.0, 0.6667, 0.0703], ["C", 0.0, 0.1667, 0.0703], ["Si", 0.1667, 0.5, 0.1126], ["Si", 0.3333, 0.8333, 0.1126], ["Si", 0.1667, 1.0, 0.1126], ["Si", 0.3333, 0.3333, 0.1126], ["Si", 0.5, 0.6667, 0.1126], ["Si", 0.5, 0.1667, 0.1126], ["Si", 0.6667, 0.5, 0.1126], ["Si", 0.8333, 0.8333, 0.1126], ["Si", 0.6667, 1.0, 0.1126], ["Si", 0.8333, 0.3333, 0.1126], ["Si", 0.0, 0.6667, 0.1126], ["Si", 0.0, 0.1667, 0.1126], ["C", 0.1667, 0.6667, 0.1268], ["C", 0.3333, 0.0, 0.1268], ["C", 0.1667, 0.1667, 0.1268], ["C", 0.3333, 0.5, 0.1268], ["C", 0.5, 0.8333, 0.1268], ["C", 0.5, 0.3333, 0.1268], ["C", 0.6667, 0.6667, 0.1268], ["C", 0.8333, 0.0, 0.1268], ["C", 0.6667, 0.1667, 0.1268], ["C", 0.8333, 0.5, 0.1268], ["C", 0.0, 0.8333, 0.1268], ["C", 0.0, 0.3333, 0.1268], ["Si", 0.1667, 0.6667, 0.169], ["Si", 0.3333, 0.0, 0.169], ["Si", 0.1667, 0.1667, 0.169], ["Si", 0.3333, 0.5, 0.169], ["Si", 0.5, 0.8333, 0.169], ["Si", 0.5, 0.3333, 0.169], ["Si", 0.6667, 0.6667, 0.169], ["Si", 0.8333, 0.0, 0.169], ["Si", 0.6667, 0.1667, 0.169], ["Si", 0.8333, 0.5, 0.169], ["Si", 0.0, 0.8333, 0.169], ["Si", 0.0, 0.3333, 0.169], ["C", 1.0, 0.5, 0.1829], ["C", 0.1667, 0.8333, 0.1829], ["C", 0.0, 0.0, 0.1829], ["C", 0.1667, 0.3333, 0.1829], ["C", 0.3333, 0.6667, 0.1829], ["C", 0.3333, 0.1667, 0.1829], ["C", 0.5, 0.5, 0.1829], ["C", 0.6667, 0.8333, 0.1829], ["C", 0.5, 1.0, 0.1829], ["C", 0.6667, 0.3333, 0.1829], ["C", 0.8333, 0.6667, 0.1829], ["C", 0.8333, 0.1667, 0.1829], ["Si", 1.0, 0.5, 0.2253], ["Si", 0.1667, 0.8333, 0.2253], ["Si", 0.0, 0.0, 0.2253], ["Si", 0.1667, 0.3333, 0.2253], ["Si", 0.3333, 0.6667, 0.2253], ["Si", 0.3333, 0.1667, 0.2253], ["Si", 0.5, 0.5, 0.2253], ["Si", 0.6667, 0.8333, 0.2253], ["Si", 0.5, 1.0, 0.2253], ["Si", 0.6667, 0.3333, 0.2253], ["Si", 0.8333, 0.6667, 0.2253], ["Si", 0.8333, 0.1667, 0.2253], ["C", 0.1667, 0.6667, 0.2394], ["C", 0.3333, 0.0, 0.2394], ["C", 0.1667, 0.1667, 0.2394], ["C", 0.3333, 0.5, 0.2394], ["C", 0.5, 0.8333, 0.2394], ["C", 0.5, 0.3333, 0.2394], ["C", 0.6667, 0.6667, 0.2394], ["C", 0.8333, 0.0, 0.2394], ["C", 0.6667, 0.1667, 0.2394], ["C", 0.8333, 0.5, 0.2394], ["C", 0.0, 0.8333, 0.2394], ["C", 0.0, 0.3333, 0.2394], ["H", 0.1667, 0.6667, 0.2633], ["H", 0.3333, 0.0, 0.2633], ["H", 0.1667, 0.1667, 0.2633], ["H", 0.3333, 0.5, 0.2633], ["H", 0.5, 0.8333, 0.2633], ["H", 0.5, 0.3333, 0.2633], ["H", 0.6667, 0.6667, 0.2633], ["H", 0.8333, 0.0, 0.2633], ["H", 0.6667, 0.1667, 0.2633], ["H", 0.8333, 0.5, 0.2633], ["H", 0.0, 0.8333, 0.2633], ["H", 0.0, 0.3333, 0.2633], ["O", 0.4107, 0.1343, 0.904], ["Dy", 0.9937, 0.1414, 0.6818], ["O", 0.7545, 0.8265, 0.8611], ["Dy", 0.1606, 0.3479, 0.8682], ["O", 0.6644, 0.9842, 0.7601], ["O", 0.6291, 0.5059, 0.9017], ["O", 0.4225, 0.3585, 0.7653], ["Dy", 0.3168, 0.1249, 0.7546], ["O", 0.3257, 0.4876, 0.7065], ["Dy", 0.3063, 0.9583, 0.9348], ["O", 0.677, 0.3507, 0.6496], ["O", 0.1089, 0.1412, 0.7682], ["O", 0.8935, 0.511, 0.7542], ["O", 0.0334, 0.4379, 0.8435], ["Dy", 0.1688, 0.5268, 0.6798], ["O", 0.464, 0.901, 0.8218], ["O", 0.6642, 0.831, 0.6536], ["O", 0.1533, 0.8068, 0.9661], ["Dy", 0.5262, 0.7848, 0.8582], ["Dy", 0.6712, 0.4647, 0.7495], ["O", 0.1722, 0.3522, 0.9638], ["O", 0.394, 0.1184, 0.8073], ["O", 0.8476, 0.4655, 0.8879], ["Be", 0.5368, 0.1082, 0.7231], ["O", 0.0067, 0.8358, 0.7097], ["O", 0.2975, 0.595, 0.8667], ["Be", 0.8555, 0.9788, 0.875], ["O", 0.1792, 0.3381, 0.6517], ["Dy", 0.5984, 0.757, 0.7684], ["Dy", 0.8623, 0.3955, 0.9346], ["O", 0.1303, 0.7899, 0.65], ["O", 0.6239, 0.0381, 0.8801], ["O", 0.9841, 0.5742, 0.6947], ["O", 0.0054, 0.0035, 0.9633], ["O", 0.8468, 0.9019, 0.7953], ["O", 0.364, 0.5968, 0.7604], ["Dy", 0.4608, 0.329, 0.9301], ["Dy", 0.1899, 0.3514, 0.7448], ["Be", 0.6724, 0.4898, 0.6619], ["O", 0.1612, 0.6611, 0.7908], ["O", 0.6598, 0.3319, 0.96], ["Dy", 0.7221, 0.7181, 0.9277], ["O", 0.074, 0.3756, 0.783], ["Be", 0.7246, 0.0213, 0.7277], ["O", 0.4938, 0.9912, 0.961], ["O", 0.61, 0.3173, 0.8554], ["O", 0.9499, 0.126, 0.8564], ["O", 0.7014, 0.494, 0.7999], ["Dy", 0.9309, 0.4821, 0.8007], ["Dy", 0.0899, 0.6957, 0.7367], ["O", 0.8374, 0.1762, 0.9603], ["Dy", 0.3873, 0.3544, 0.682], ["Dy", 0.4883, 0.859, 0.6814], ["O", 0.016, 0.9935, 0.651], ["Dy", 0.8216, 0.2595, 0.8634], ["O", 0.7462, 0.7006, 0.7461], ["O", 0.6415, 0.4782, 0.6975], ["O", 0.2026, 0.1713, 0.7086], ["O", 0.2489, 0.3328, 0.8257], ["Dy", 0.274, 0.5486, 0.8065], ["O", 0.3241, 0.1453, 0.9621], ["O", 0.8485, 0.1844, 0.6518], ["Be", 0.6908, 0.4369, 0.8802], ["O", 0.4842, 0.0033, 0.6496], ["Dy", 0.8188, 0.33, 0.6849], ["O", 0.6702, 0.8373, 0.9629], ["Dy", 0.5946, 0.0903, 0.7914], ["O", 0.3088, 0.6733, 0.9658], ["O", 0.5325, 0.6417, 0.8168], ["O", 0.5327, 0.7539, 0.9096], ["Dy", 0.6585, 0.9812, 0.9291], ["O", 0.5673, 0.2058, 0.7511], ["Be", 0.3857, 0.6391, 0.7249], ["O", 0.2857, 0.7078, 0.7122], ["O", 0.493, 0.5191, 0.9599], ["O", 0.8288, 0.6417, 0.6513], ["O", 0.2433, 0.8716, 0.863], ["O", 0.826, 0.66, 0.9616], ["Dy", 0.2002, 0.9794, 0.6809], ["O", 0.9825, 0.6913, 0.8307], ["Dy", 0.0391, 0.176, 0.9341], ["Dy", 0.4707, 0.3612, 0.814], ["O", 0.0219, 0.5217, 0.9659], ["O", 0.5559, 0.7518, 0.7165], ["O", 0.7974, 0.2216, 0.8131], ["O", 0.3762, 0.0278, 0.7138], ["O", 0.3426, 0.6766, 0.6496], ["Dy", 0.0974, 0.6378, 0.8722], ["O", 0.1461, 0.8961, 0.7666], ["O", 0.0134, 0.3262, 0.707], ["O", 0.9892, 0.4968, 0.6467], ["O", 0.5346, 0.5025, 0.6483], ["O", 0.6603, 0.0957, 0.707], ["Dy", 0.7888, 0.7165, 0.8237], ["O", 0.2679, 0.3387, 0.9091], ["O", 0.85, 0.973, 0.9099], ["O", 0.1789, 0.674, 0.9188], ["Be", 0.9848, 0.6378, 0.6629], ["Dy", 0.9846, 0.1646, 0.8061], ["Dy", 0.7499, 0.7474, 0.695], ["O", 0.331, 0.1704, 0.6502], ["Dy", 0.9589, 0.9222, 0.7515], ["O", 0.9674, 0.3042, 0.9044], ["Dy", 0.3314, 0.5699, 0.9265], ["Dy", 0.4523, 0.0758, 0.861], ["O", 0.8408, 0.9833, 0.7154], ["Dy", 0.2085, 0.8567, 0.8123], ["Be", 0.1586, 0.6673, 0.9539]]}, "definitions": "The barrier for holes is the channel's valence edge less the insulator's, and that for electrons is the insulator's conduction edge less the channel's. By our own rule, the glass's valence edge passes over one filled level for every 20 anions, which in oxides usually puts it 0.2 to 0.7 eV under the highest, and with nitrogen can put it further. Its conduction edge passes over up to as many empty levels that are spread over fewer than ten atoms.", "run_times": ["r²SCAN and HSE06 on the channel's crystal in our DFT code (8 atoms): 8 s on 16 vCPUs (Intel Xeon).", "melt, quench and vibrations of the glass with PET-MAD, 6 runs (108 atoms): 1,762 to 3,429 s each on 4 vCPUs (AMD EPYC).", "r²SCAN relaxation of the glass in our DFT code, 6 runs (108 atoms): 103 to 550 s each on 16 vCPUs (AMD EPYC, Intel Xeon).", "levels of the glass in our DFT code, once with HSE06 and twice with dielectric-dependent PBE0, 6 runs (108 atoms): 233 to 528 s each on 16 vCPUs (AMD EPYC, Intel Xeon).", "melt and quench of the insulator on the channel with PET-MAD, 10 runs (276 atoms): 1,282 to 4,456 s each on 16 vCPUs (AMD EPYC).", "r²SCAN relaxation of the stack in our DFT code, 10 runs (372 atoms): 182 to 696 s each on 16 vCPUs (AMD EPYC, Intel Xeon)."]}